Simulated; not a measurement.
{"formula": "Y2Pd12As7", "space_group": "P-3", "property": "orbital make-up of the electronic states", "method": {"name": "r²SCAN, with Löwdin's projections of the states", "program": "our DFT code", "known_error": "In our tests on 61 crystals, our DFT code and VASP agreed within 0.05 eV on a centre and 1 point on a share nine times in ten, but another choice of orbitals often changes a share by 10 to 60% of itself, and typically moves a centre by 0.1 eV, or by 0.3 for an early metal's d and 0.7 for a metal's p."}, "notes": ["Our DFT code projects the states on free atoms' orbitals, made orthogonal by Löwdin's method, and our own script averages over energy, so counts and shares are approximate.", "A shell's centre is the mean energy of the middle 80% of its filled states, over all its element's atoms, and its marks are the means around their 10% and 90% points. Its count includes its share of the bonds, so a formally empty shell has one too.", "Energies are from the Fermi level, and states are counted down to −12 eV, or −17 for Y 4d, As 4s and As 4p. A shell may have gaps between its marks, so its centre is a mean and needn't be a level. Weight in a distant band can pull a mark far out, and the centre too.", "Densities of states are of both spins, and are converged to about 5%, except beside narrow peaks and in dips. Those at the Fermi level are averaged over about 0.1 eV, so beside a steep edge they take in its tail.", "The rest of the states lies in shells that aren't named, such as most elements' outer s, or in no orbital, as between the atoms. Most metals' empty p shells aren't projected on, so their neighbours' counts and shares take in part of that weight.", "The d shell of Y is wide enough to take in part of the neighbours' states, so its weight in the filled states and at the Fermi level can be too high."], "structure": {"cell": {"a": 10.047, "c": 4.051}, "sites": [["Y", "2d", "1/3", "2/3", 0.2524], ["Pd", "6g", 0.0621, 0.4396, 0.7508], ["Pd", "6g", 0.1107, 0.2527, 0.271], ["As", "1a", 0, 0, 0], ["As", "6g", 0.1192, 0.7066, 0.7554]], "relaxed_in": "r²SCAN", "starting_structure": "a calculated one from the Alexandria database"}, "values": {"filled_shells": {"Y 4d": {"electrons_per_atom": 2.1, "centre_eV": -2.83, "lower_mark_eV": null, "upper_mark_eV": -0.3}, "Pd 4d": {"electrons_per_atom": 9.2, "centre_eV": -3.45, "lower_mark_eV": -5.5, "upper_mark_eV": -1.6}, "As 4s": {"electrons_per_atom": 1.6, "centre_eV": -12.18, "lower_mark_eV": -12.9, "upper_mark_eV": -6.0}, "As 4p": {"electrons_per_atom": 3.6, "centre_eV": -4.54, "lower_mark_eV": -6.5, "upper_mark_eV": -0.8}}, "states_at_the_fermi_level_per_eV_per_atom": 0.49, "mean_states_per_eV_per_atom_in_ranges_from_the_fermi_level": {"−1.5 to 0 eV": 0.55, "−0.3 to 0 eV": 0.57, "0 to 0.3 eV": 0.33, "0 to 1.5 eV": 0.41}, "shares_at_the_fermi_level_percent": {"Pd 4d": 45, "As 4p": 33, "Y 4d": 12, "As 4s": 3, "the rest": 7}, "states_at_the_fermi_level_per_eV_per_atom_of_its_element": {"Y 4d": 0.62, "Pd 4d": 0.38, "As 4s": 0.051, "As 4p": 0.49}}, "ground_state": {"method": "r²SCAN", "program": "our DFT code", "energy_above_hull_meV_per_atom": 10, "magnetic_order": "none"}, "notes_on_the_results": {"notes": ["Part of Y 4d lies far down, among the s bands, which pull its lower mark down to −8.6 eV, so that isn't given as a value.", "Within 1.5 eV of the Fermi level the density of states, per eV and atom and averaged over about 0.1 eV, is highest (0.78) at −1.10 eV. Within 1.5 eV of the Fermi level it is lowest (0.30) at +1.30 eV."]}, "run_times": {"this_property": ["Our DFT code, r²SCAN single point with density of states (21 atoms, 144 k-points, 1,024-point k-mesh for the density of states): 81 s on 16 vCPUs (Intel Xeon)."]}}